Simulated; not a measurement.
{"formula": "C9H10CeNO12", "space_group": "P-1", "property": "surface energy and band edges", "of": {"face": "(0 1 0)", "termination": "half a plane of H, with H at 0.15 Å beneath it as cut"}, "method": {"name": "r²SCAN+rVV10 on a slab", "program": "dft", "known_error": "Magnets with a gap are untested, and on ten faces of other crystals ionisation energies were on average 0.8 eV too low in r²SCAN and 0.4 eV off in HSE06, and up to 1.7 and 1.1 too low."}, "notes": ["The slab was started in the crystal's magnetic order, and no other was tried at the face.", "Its f electrons can settle in other orbitals than the crystal's, which isn't checked directly. In our tests that moved a metal's surface energy by about 0.1 J/m², and made an oxide's far too high.", "Layers, chains or molecules can stay where the learned potential left them, with forces under the limit, so the outer atoms' moves are unsure.", "The moments are sizes, for each element's outermost atoms, however deep those lie. Each is within a sphere whose radius is about 0.4 of its atom's shortest bond, so a change in that bond at the face changes the value by that alone.", "The cut leaves half of one plane on each side, and a face that ends in a whole plane can have very different values.", "The cut breaks 2.9 Ce–O (2.45 Å) bonds per nm², besides 8.6 H···O (1.81 to 1.86 Å) hydrogen bonds, for the two new faces together.", "The slab's atoms weren't shaken in DFT, so any distortion that orders the orbitals at the face may have been missed. In our tests with a U on six faces whose ions have a choice of orbitals, shaking lowered two surface energies, by 12 and 23%.", "The slab is bare and stoichiometric. A learned potential (PET-OMat) chose its cut and starting positions, from which r²SCAN+rVV10 relaxed it, with its middle held. A reconstruction may have been missed.", "The remaining notes are on the crystal's structure and ground state.", "r²SCAN leaves the 4f electron of trivalent Ce at the Fermi level, which can make an insulator a metal. A partly filled 4f shell has several states in r²SCAN, and a calculation can end in one that is up to 0.1 eV per atom above the lowest.", "Beside the open 4f shell of trivalent Ce, Eu or Yb, the gap in r²SCAN+rVV10 usually opens at the 4f levels, and was 4 to 8 times too narrow in our tests on five oxides.", "r²SCAN+rVV10 can choose the wrong magnetic order, or give one to a crystal that really has none."], "caution": "Some of these results are doubtful; see the notes after them.", "structure": {"cell": {"a": 8.209, "b": 8.991, "c": 9.442, "alpha": 97.27, "beta": 115.79, "gamma": 93.74}, "sites": [["N", "2i", 0.2249, 0.0817, 0.4724], ["H", "2i", 0.0826, 0.7347, 0.0549], ["H", "2i", 0.0972, 0.3195, 0.9414], ["H", "2i", 0.1166, 0.509, 0.6775], ["H", "2i", 0.2298, 0.6004, 0.8518], ["H", "2i", 0.3219, 0.7618, 0.7186], ["H", "2i", 0.3192, 0.0705, 0.0754], ["H", "2i", 0.3928, 0.7161, 0.0996], ["H", "2i", 0.4026, 0.4772, 0.1499], ["H", "2i", 0.4849, 0.498, 0.3306], ["H", "2i", 0.458, 0.3425, 0.9427], ["Ce", "2i", 0.1705, 0.3043, 0.3058], ["C", "2i", 0.1723, 0.2537, 0.6598], ["C", "2i", 0.2162, 0.101, 0.6109], ["C", "2i", 0.2242, 0.9943, 0.8524], ["C", "2i", 0.2507, 0.9873, 0.7045], ["C", "2i", 0.271, 0.9535, 0.421], ["C", "2i", 0.2868, 0.9492, 0.2686], ["C", "2i", 0.2964, 0.8528, 0.6503], ["C", "2i", 0.308, 0.8342, 0.5066], ["C", "2i", 0.3519, 0.684, 0.4511], ["O", "2i", 0.0426, 0.3125, 0.0143], ["O", "2i", 0.0925, 0.9161, 0.8474], ["O", "2i", 0.1238, 0.6011, 0.7494], ["O", "2i", 0.1763, 0.2816, 0.7937], ["O", "2i", 0.1407, 0.3442, 0.5609], ["O", "2i", 0.2213, 0.5794, 0.3913], ["O", "2i", 0.2858, 0.075, 0.2198], ["O", "2i", 0.3026, 0.8262, 0.2021], ["O", "2i", 0.35, 0.0768, 0.9812], ["O", "2i", 0.4188, 0.6293, 0.0426], ["O", "2i", 0.4214, 0.4192, 0.2357], ["O", "2i", 0.4866, 0.3302, 0.5242]], "relaxed_in": "r²SCAN+rVV10", "starting_structure": "a measured one from the Crystallography Open Database", "slab": {"atoms": 198, "thickness_A": 26.5, "surface_cell": {"a": 8.21, "b": 9.44, "gamma": 64.2}}}, "values": {"surface_energy_J_per_m2": 0.39, "ionisation_energy_eV": 4.25, "electron_affinity_eV": 3.76, "gap_at_face_eV": 0.49, "tensile_surface_stress_averaged_over_directions_N_per_m": 0.1, "outer_atoms_move_out_from_slab_middle_A": {"H": {"least": -0.39, "greatest": 0.1}}, "moment_within_spheres_of_topmost_atoms_μB": {"Ce": 0.94}, "their_moment_within_spheres_in_the_crystal_μB": {"Ce": 0.92}}, "ground_state": {"method": "r²SCAN+rVV10", "program": "dft", "energy_above_hull_meV_per_atom": 106, "magnetic_order": "antiferromagnetic", "kind_of_order_is_decided_in_this_method": false}, "notes_on_the_results": {"notes": ["Relaxing moves O atoms by up to 1.2 Å, so the values are of a face that has rearranged, and may no longer end as it was cut.", "A calculation of the band edges in HSE06 failed.", "The remaining notes are on the crystal's structure and ground state.", "The crystal's relaxation moved far from the starting structure.", "The magnetic order is undecided, since the lowest states are too close to rank with confidence."]}, "run_times": {"this_property": ["The learned potential PET-OMat, first guess at the structure, which DFT may not use (66 atoms): 32 s on 4 vCPUs (AMD EPYC).", "The learned potential PET-OMat, screening and relaxations of candidate slabs, 6 runs: from 8 s (at most 96 atoms) to 31 min (at most 200 atoms, 14 faces) on 16 vCPUs, summing to 44 min.", "r²SCAN+rVV10 relaxation in a fixed cell, 5 runs (9 k-points, spin-polarised, cell with vacuum): from 8.1 min (132 atoms, 11 steps) to 20 min (198 atoms, 10 steps) on 16 vCPUs, summing to 67 min.", "r²SCAN+rVV10 single point, 10 runs (spin-polarised): from 2.2 min (132 atoms, 4 k-points, cell with vacuum) to 15 min (198 atoms, 12 k-points, cell with vacuum) on 16 vCPUs (Intel Xeon), summing to 68 min.", "r²SCAN+rVV10 single point with band energies, 4 runs (spin-polarised): from 94 s (66 atoms, 18 k-points, bands at 1 k-point) to 22 min (198 atoms, 12 k-points, bands at 17 k-points, cell with vacuum) on 16 vCPUs (Intel Xeon), summing to 46 min.", "HSE06 single point with band energies (66 atoms, 18 k-points, bands at 2 k-points, spin-polarised): 86 min on 32 vCPUs (Intel Xeon).", "HSE06 single point, with its SCF unconverged, 3 runs (132 atoms, 4 k-points, spin-polarised, cell with vacuum): 22 to 39 min each on 32 vCPUs (Intel Xeon), summing to 87 min.", "HSE06 single point, unfinished (132 atoms, 4 k-points, spin-polarised, cell with vacuum): 13 h on 32 vCPUs (Intel Xeon).", "Together these used 552 vCPU-hours.", "These runs were for 3 cuts of its faces together."]}}